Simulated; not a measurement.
{"formula": "Bi4V2O11", "space_group": "P-1", "property": "point defect", "of": {"defect": "V on Bi's site", "site": ["Bi", "2i", 0.2617, 0.085, 0.346]}, "method": {"name": "DD-RSH-CAM supercell at one k-point, with the atoms held where r²SCAN left them after a search in PBEsol, and corrected for its size", "program": "Our DFT code for the hybrid's energies, with VASP 6.6.1 for the search and the defect's orbitals, our DFT code for the band gap and the permittivities, and pydefect 0.10.1 for the correction", "known_error": "This sort of defect wasn't checked systematically, but donors' levels deeper than 0.1 eV were 0.4 eV from measured ones on average, and anion vacancies' 0.2 eV. Those checks against measurement, and any on this hybrid's levels in the notes, took its energies from VASP, and weren't repeated with our DFT code's, which are used here."}, "notes": ["Only the nearest neighbours are listed, so longer bonds may be left out."], "caution": "Some of these results are doubtful; see the notes after them.", "values": {"host_band_gap_eV": 4.04, "stable_charges": [2, 1, 0], "further_charges_may_be_stable": true, "transition_levels": [{"charges": "+2/+1", "above_valence_band_eV": 1.87, "below_conduction_band_eV": 2.18}, {"charges": "+1/0", "above_valence_band_eV": 2.57, "below_conduction_band_eV": 1.48}]}, "structure": {"cell": {"a": 5.675, "b": 5.665, "c": 8.167, "alpha": 72.41, "beta": 86.84, "gamma": 85.68}, "sites": [["Bi", "2i", 0.2508, 0.4685, 0.6642], ["Bi", "2i", 0.2617, 0.085, 0.346], ["V", "2i", 0.2283, 0.7528, 0.0264], ["O", "1a", 0, 0, 0], ["O", "2i", 0.0168, 0.7629, 0.4939], ["O", "2i", 0.1142, 0.4876, 0.1516], ["O", "2i", 0.3386, 0.7291, 0.8324], ["O", "2i", 0.4376, 0.8053, 0.1438], ["O", "2i", 0.4877, 0.2574, 0.4879]], "relaxed_in": "r²SCAN", "starting_structure": "a calculated one from the Alexandria database"}, "ground_state": {"method": "r²SCAN", "program": "our DFT code", "energy_above_hull_meV_per_atom": 11, "magnetic_order": "none"}, "notes_on_the_results": {"notes": ["Charges from +2 to 0 were calculated, in a supercell of 68 atoms whose images lie 10.1 Å apart. There, at one mean-value k-point, away from Γ, VASP relaxed 18 defect structures with PBEsol, and then, with r²SCAN, the best at each charge that the defect held. A relaxation stops, often at its first step in the second functional, once it is predicted to gain under 4 meV more in the first or 8 meV in the second, and that gain is counted. One that runs out of steps may have up to 50 meV left. The size correction (after Kumagai and Oba) uses a static permittivity of 26 to 53 by axis. Of two sites it is on the one that is lowest at a charge of +2, by 0.42 eV in PBEsol. Its other charges were started only there, and on another site its levels may differ.", "VASP then ran DD-RSH-CAM on four of the defect's structures and on the perfect cell, with the atoms held. Those are the states that were stable in r²SCAN or might become so, with any other spin that lay lowest in PBEsol but that neither of the two could hold, and the hybrid hasn't tested any other charge. The valence-band top is the perfect cell's highest level, moved by r²SCAN's step from its k-point to the true top, and the gap of 4.0 eV is DD-RSH-CAM's by our DFT code. These values leave out spin–orbit coupling, which narrows the ground state's gap by 0.08 eV. DD-RSH-CAM's share of exact exchange falls from 100% at short range to 18% at long range, which is the inverse of the crystal's electronic permittivity, and is half way between at 0.4 Å. Where a band edge is made of d levels whose shell isn't full, DD-RSH-CAM's gap can be far too wide: by 1 to 3 eV in the monoxides from MnO to NiO (Liu et al., 2020, J. Phys.: Condens. Matter 32, 015502). In our tests it is 0.7 eV too wide in TiO₂, whose shell is empty, and in LiCoO₂, whose cobalt has no moment, it is 6.5 eV where HSE06 gives 4.2. Our DFT code then ran each of VASP's DD-RSH-CAM supercells again, with its own PAW files, starting from VASP's spins, and sought no other spin. The hybrid's energies and forces, the potentials for its size corrections and the perfect cell's levels are all our DFT code's. VASP's runs give only the shapes and heights of the defect's orbitals, which decide whether a state counts, and the atoms' shares of the spin.", "As the Fermi level rises through the gap, the defect's charge goes from +2 to +1, then 0. (+2/+1) lies 1.87 eV above the valence-band top and 2.18 eV below the conduction-band bottom. (+1/0) lies 2.57 eV above the valence-band top and 1.48 eV below the conduction-band bottom. No negative state was found to be stable in the gap.", "At a charge of +2, it has 5 O at 1.60 to 2.06 Å, where Bi had 6 O at 2.23 to 2.72 Å (of which 1 O is now 3.59 Å away), and lies 0.8 Å off the site, and one O atom has moved 1.8 Å towards the defect's site. At a charge of +1, with one unpaired electron and 81% of the atoms' spin on one V, it has 5 O at 1.61 to 2.04 Å, where Bi had 6 O at 2.23 to 2.72 Å (of which 1 O is now 3.49 Å away), and lies 0.7 Å off the site, and one O atom has moved 1.8 Å towards the defect's site. At a charge of 0, with two unpaired electrons and 87% of the atoms' spin on two V, it has 5 O at 1.71 to 2.08 Å, where Bi had 6 O at 2.23 to 2.72 Å (of which 1 O is now 3.39 Å away), and lies 0.6 Å off the site, and one O atom has moved 1.0 Å towards the defect's site.", "At a charge of +2, DD-RSH-CAM leaves a force of 4.2 eV/Å, net of any in the perfect cell, on an atom, so that state might gain up to some tenths of an eV by relaxing. With self-interaction taken out, the study in r²SCAN traps an electron 0.92 eV from the conduction-band bottom, at a charge of +1. Methods can differ by half an eV or more on such a carrier, even on one structure.", "At a charge of +2 at least one starting structure didn't settle, or rearranged the whole cell, and is left out. Where V has a partly filled d or f shell, its levels are less sure, since its structures and spins come from semilocal functionals, and a hybrid too can misplace such a shell. No run was made at a negative charge, since the search stops where PBEsol shows no level of the defect's own for more electrons, so such a state isn't ruled out.", "The remaining notes are on the crystal's structure and ground state.", "Such an estimate is often off by about 10 meV per atom. The estimate rests on a structure that a learned potential relaxed, and DFT didn't.", "Another structure of this formula, one from the Materials Project in space group P2_1/c, lies 5 meV per atom below the crystal.", "Without spin–orbit coupling, a wide gap in r²SCAN of an oxide of Bi is typically within about 10% of the measured edge of absorption."]}, "run_times": {"this_property": ["Our DFT code, r²SCAN DFPT permittivity and Born charges with their ground state (17 atoms, 72 k-points, further k-points of its own for the field's response): 49 s on 16 vCPUs (AMD EPYC).", "Our DFT code, RPA@r²SCAN dielectric matrix at one q-point with its ground state (17 atoms, 2 k-points, 1,041 empty bands, 150 eV screening cutoff): 20 s on 16 vCPUs (AMD EPYC).", "Our DFT code, DD-RSH-CAM single point (17 atoms, 48 k-points): 2.4 min on 16 vCPUs (AMD EPYC).", "Our DFT code, DD-RSH-CAM's screened stand-in single point with band energies (17 atoms, 48 k-points, bands at 2 k-points): 4.0 min on 16 vCPUs (AMD EPYC).", "Our DFT code, r²SCAN single point (17 atoms, 48 k-points): 12 s on 4 vCPUs (AMD EPYC).", "Our DFT code, HSE06 single point with band energies (17 atoms, 48 k-points, bands at 2 k-points): 2.3 min on 16 vCPUs (AMD EPYC).", "Our DFT code, r²SCAN single point with band energies (17 atoms, 80 k-points, bands at 4 k-points): 10 s on 16 vCPUs (AMD EPYC).", "Our DFT code, r²SCAN DFPT Γ-point phonons, permittivity and Born charges with their ground state (17 atoms, 72 k-points, further k-points of its own for the field's response): 67 s on 16 vCPUs (AMD EPYC).", "Our DFT code, r²SCAN DFPT Γ-point phonons with their ground state (17 atoms, 280 k-points): 4.5 min on 16 vCPUs (AMD EPYC).", "pydefect, finite-size charge corrections, 23 runs: 2 to 5 s each on 4 vCPUs (AMD EPYC), summing to 61 s.", "Our DFT code, DD-RSH-CAM single point of a supercell, 5 runs (68 atoms, 1 k-point): from 4.1 min to 29 min (spin-polarised) on 4 vCPUs (Intel Xeon), summing to 74 min.", "Its runs, timed or not, include those on the perfect crystal, and the semilocal search for the defect's structures."]}}